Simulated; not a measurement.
{"formula": "Ag2PtO4", "space_group": "C2/m", "property": "band gap", "method": {"name": "HSE06, without phonons or spin–orbit coupling", "program": "The DFT code, with its own PAW data", "known_error": "In our one test on a magnet of a 4d or 5d metal HSE06's gap was about 2 eV wider than the measured one, and in 44 magnetic insulators of 3d metals it missed by 0.7 eV on average."}, "notes": ["HSE06 with spin–orbit coupling isn't set up here for magnets.", "Spin–orbit coupling, which is left out, may change this gap.", "The remaining notes are on the crystal's structure and ground state.", "Without a U, r²SCAN can turn an insulating oxide or halide with moments into a metal.", "The magnetic orders were compared without spin–orbit coupling, which is strong on Pt, and can change which is lowest.", "r²SCAN can give a metal moments that are too large, or that the real one lacks, and can choose the wrong order."], "caution": "Some of these results are doubtful; see the notes after them.", "structure": {"cell": {"a": 10.785, "b": 3.082, "c": 6.018, "beta": 115.51}, "sites": [["Ag", "4i", 0.3545, 0, 0.3772], ["Pt", "2a", 0, 0, 0], ["O", "4i", 0.1302, 0, 0.3386], ["O", "4i", 0.3981, 0, 0.0575]], "relaxed_in": "r²SCAN", "starting_structure": "a calculated one from the Alexandria database"}, "values": {"band_gap_eV": 0.22, "gap_type": null, "least_direct_gap_eV": null, "band_gap_with_spin_orbit_eV": null, "sizes_of_the_largest_moments_within_atomic_spheres_μB": {"O": 0.54, "Pt": 0.39, "Ag": 0.19}}, "ground_state": {"method": "r²SCAN", "program": "dft", "energy_above_hull_meV_per_atom": 96, "band_gap_eV": 0.0, "band_gap_with_spin_orbit_eV": 0.0, "magnetic_order": "ferromagnetic", "kind_of_order_is_decided_in_this_method": false}, "notes_on_the_results": {"notes": ["By itself the majority spin has a gap of 3.10 eV, and the minority spin one of 0.22.", "The band edges were sought over the whole zone, but the least direct gap wasn't.", "HSE06's state is the lowest that the DFT code found in a search among other orbitals, spin states and valences, in the ground state's cell and magnetic order.", "It lies 2.6 meV per atom below the state that HSE06 reaches without a search, which over the whole zone has no gap, or one under 0.05 eV.", "Its electrons have less symmetry than the structure, which wasn't relaxed in that state.", "A distortion would probably widen the gap.", "The search can miss a lower state, and doesn't try orders of the charges or orbitals that need a larger cell.", "The gap is from a k-mesh of 225 points, and changes by under 1% on one of 560.", "HSE06 can hold up moments and open a false gap in a compound of a 4d or 5d metal that is really a metal, as many ruthenates and molybdates are.", "The remaining notes are on the crystal's structure and ground state.", "The magnetic order is undecided, since the lowest states are too close to rank with confidence.", "Spin–orbit coupling takes the ground state's density of states at the Fermi level from 0.19 to 0.25 per eV per atom."]}, "run_times": {"this_property": ["HSE06 single point (7 atoms, 225 k-points, spin-polarised): 52 s on 16 vCPUs (Intel Xeon).", "HSE06 search for a lower state of the electrons (7 atoms, 225 k-points, spin-polarised): 18 min on 16 vCPUs (Intel Xeon).", "HSE06 single point with a search for the band edges (7 atoms, 225 k-points, spin-polarised): 3.1 min on 16 vCPUs (Intel Xeon).", "HSE06 single point with a search for the band edges, on a denser k-mesh (7 atoms, 560 k-points, spin-polarised): 6.0 min on 16 vCPUs (Intel Xeon).", "HSE06 single point, repeated for the band edges of the state without a search (7 atoms, 225 k-points, spin-polarised): 88 s on 16 vCPUs (Intel Xeon).", "HSE06 single point for the band edges of the state without a search (7 atoms, 225 k-points, spin-polarised): 87 s on 16 vCPUs (Intel Xeon).", "Together these used 8.4 vCPU-hours."]}}